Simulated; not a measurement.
{"material": "amorphous SiO₂/largely crystalline HfO₂ with an oxide layer of 75% Ge and 25% Pm", "family": "dipole layers between amorphous silica and largely crystalline hafnia", "design": {"dopant": "Ge", "codopant": "Pm", "share": 25}, "added_cations_1e14_per_cm2": {"Ge": 5.44, "Pm": 1.81}, "method": "Learned potentials made this structure. NEP89 quenched the two films, and PET-MAD relaxed them, and then, with every mass set to 25 u, melted the middle of the stack at 5000 K, held it at 3200 K for 4.5 ps, cooled it to 1400 K in 9 ps and then to 100 K, and relaxed it. r²SCAN in our DFT code at 500 eV (PAW, Γ point, dipole correction) then relaxed it for up to 12 steps, towards 0.12 eV/Å. Atoms tagged 0 stayed where the potentials put them, and those tagged 2 moved as one body. The undoped stacks' and crystalline oxides' values were calculated beforehand in our DFT code, with the same PAW files. A threshold shift is the vacuum step of a blank, which is the same stack with a layer of HfO₂, less this stack's. The learned potential is poor for open 4f shells, so it melted La in place of Pm, and only the DFT relaxation tells the two apart. There Pm is trivalent, with its 4f electrons held in the core, so their levels are left out of the gap.", "check_against_measurements": "This method missed its check: for six elements, differences between mean shifts were 0.32 V off, where 0.25 was allowed and predicting no change gives 0.44. That supports a large change's direction, and not its size. The other quantities are unchecked. No measured shift was compared for Ge. No measured shift was compared for Pm.", "limits": "There is no silicon channel, gate metal or fixed charge, and the layer was put at the interface by hand. The potentials have no explicit long-range electrostatics. PET-MAD's energies favour large dipoles more than r²SCAN's do, so it probably exaggerates differences between layers. The slab's free faces can set its gap. The melt's height is fixed by an assumed volume for each oxide, which the added thickness mostly repeats.", "note": "This is one small glass. Its step scatters from glass to glass by 0.6 to 1.2 V, depending on the layer, so only the mean of many is a prediction. A state's shares are as our DFT code divides it among the atoms, and another division would give other shares.", "caution": "Some of these results are doubtful; see the notes after them.", "zero_of_the_shifts": "The blank only adds HfO₂ to HfO₂, which should shift nothing, yet its vacuum step lies 0.26 ± 0.05 V from that of the stack with no layer, for an unknown cause. So the zero of these shifts is unsure by about that much, and those from the blank were mostly more negative than the measured ones. This layer's mean shift is negative from the blank and positive from the stack with no layer, so the calculation doesn't show which way it moves a threshold.", "threshold_shift_of_all_cells_V": {"mean": -0.128, "standard_error": 0.075, "cells": 126, "mean_from_the_stack_with_no_layer": 0.147}, "r2SCAN": {"vacuum_step_hafnia_less_silica_eV": -0.761, "slab_gap_eV": 4.043, "highest_filled_state_shares": {"Si": 0.0, "O": 0.95, "Hf": 0.04, "Ge": 0.0, "Pm": 0.0}, "lowest_empty_state_shares": {"Si": 0.06, "O": 0.58, "Hf": 0.1, "Ge": 0.24, "Pm": 0.02}, "threshold_shift_V": -1.071, "largest_force_left_eV_per_angstrom": 0.402, "dopants": {"Ge": {"effective_coordination_number": 4.44, "oxygen_bond_angstrom": 1.795, "share_of_its_oxygens_on_Si": 0.38, "share_of_its_oxygens_on_Hf": 0.5}, "Pm": {"effective_coordination_number": 5.78, "oxygen_bond_angstrom": 2.362, "share_of_its_oxygens_on_Si": 0.62, "share_of_its_oxygens_on_Hf": 0.54}}, "Si_O_Si_bridges": 39, "oxygens_on_one_Si": 18, "O_O_bonds": 0}, "structure_from_the_learned_potentials": {"cell_angstrom": [10.5, 10.5, 29.0], "elements": "Si O O O O Si O Si O O O O O O O O Si O O O O Si Si O Si Si Si Si O O O O O O O O O Si O O O Si Si O O O Si O Si Si Si Si O O Si O O O O O O O Si Si O O Si Si O Si O O Hf O O O Hf O O Hf O Hf Hf Hf O O O Hf Hf Hf O O O O O O O O O O O Hf O Hf Hf O O O Hf Hf O Hf O Hf O O O O O Hf Hf O O O O O Hf O O O O Hf Hf O Hf O O O O O O O Hf Hf O O O Ge O Ge O O O O Ge Ge O Pm O Pm O Ge Ge O O O O", "tags": "11111001100110100000000001110111011111111100100110011011011010110000000121211111112121121212121212212222112111111121222221222111221221112222122211111111111111111111111", "positions_angstrom": [[2.588, 9.754, 10.939], [3.56, 5.936, 11.225], [6.879, 4.05, 14.501], [2.287, 8.174, 10.839], [4.013, 10.376, 10.295], [8.188, 0.898, 6.704], [1.486, 5.811, 5.055], [4.799, 5.605, 12.264], [0.967, 6.298, 12.195], [5.612, 6.841, 7.052], [10.018, 4.666, 8.314], [10.356, 2.804, 11.567], [8.02, 6.057, 15.959], [2.063, 1.444, 7.675], [8.735, 9.114, 10.273], [3.98, 1.221, 5.726], [5.26, 0.381, 6.297], [0.76, 6.857, 7.37], [5.217, 0.581, 7.898], [10.128, 4.132, 5.808], [8.543, 2.496, 7.031], [6.962, 6.324, 7.85], [1.515, 7.2, 5.964], [6.756, 0.891, 5.892], [4.861, 9.972, 9.006], [2.087, 6.554, 11.0], [9.351, 2.374, 10.372], [0.755, 2.706, 12.898], [9.312, 0.175, 5.73], [0.687, 4.149, 13.723], [6.176, 5.059, 11.556], [9.025, 5.582, 13.461], [3.102, 7.544, 6.178], [10.198, 10.04, 12.17], [4.214, 4.566, 13.312], [2.91, 10.246, 12.432], [6.281, 9.512, 9.664], [2.07, 2.716, 19.366], [1.534, 10.497, 9.955], [10.282, 1.708, 9.163], [6.556, 5.389, 9.11], [5.194, 7.728, 14.446], [1.259, 4.335, 5.769], [4.125, 8.691, 8.313], [1.495, 5.851, 9.657], [7.865, 5.227, 6.985], [2.407, 1.551, 6.045], [7.542, 9.916, 12.632], [8.205, 5.001, 14.765], [0.943, 5.465, 8.192], [9.067, 4.085, 7.064], [7.745, 9.157, 9.002], [7.018, 2.478, 17.014], [0.387, 9.993, 7.594], [8.716, 10.113, 11.554], [2.304, 2.514, 12.607], [1.448, 0.438, 5.349], [8.296, 3.616, 10.177], [4.007, 8.808, 14.668], [7.754, 7.709, 8.283], [8.406, 1.133, 10.939], [8.077, 10.421, 8.049], [6.703, 4.209, 10.246], [0.177, 5.719, 13.491], [0.643, 8.482, 5.412], [5.111, 9.277, 5.973], [0.287, 9.986, 5.971], [4.492, 8.036, 6.856], [2.027, 2.975, 5.311], [0.948, 0.635, 8.596], [1.867, 4.512, 7.272], [0.482, 6.45, 14.898], [8.616, 9.75, 22.406], [1.798, 4.176, 18.637], [4.735, 9.743, 23.892], [8.792, 2.905, 20.314], [2.531, 9.8, 18.456], [6.264, 9.907, 19.624], [8.957, 9.625, 20.232], [2.552, 6.274, 18.848], [3.282, 3.927, 15.791], [5.285, 8.042, 19.819], [0.781, 0.989, 23.503], [3.649, 2.809, 14.064], [7.501, 1.001, 22.123], [0.925, 9.854, 19.85], [9.414, 8.34, 17.868], [6.033, 0.996, 23.517], [8.162, 6.313, 17.959], [3.373, 6.234, 22.412], [3.708, 9.782, 20.346], [1.926, 9.736, 23.931], [6.258, 6.332, 20.289], [4.735, 6.238, 23.894], [3.786, 6.108, 20.357], [1.928, 6.234, 23.931], [10.273, 5.982, 17.623], [7.18, 6.25, 23.945], [1.93, 2.735, 23.93], [8.998, 6.287, 20.022], [4.785, 4.494, 21.929], [0.783, 7.987, 23.508], [4.781, 0.991, 21.931], [0.782, 4.486, 23.507], [10.238, 1.003, 19.85], [4.384, 5.176, 18.044], [4.738, 2.746, 23.886], [1.297, 9.229, 14.234], [7.816, 9.664, 18.279], [10.357, 8.0, 19.85], [7.218, 4.634, 18.578], [4.965, 0.951, 19.758], [1.52, 1.427, 18.534], [10.286, 4.566, 19.818], [10.028, 1.001, 21.919], [6.211, 2.607, 19.564], [10.033, 7.995, 21.924], [4.786, 7.986, 21.934], [9.986, 9.75, 23.877], [6.032, 4.496, 23.519], [8.618, 6.25, 22.412], [9.312, 9.509, 14.885], [7.503, 7.998, 22.126], [7.181, 2.747, 23.939], [7.178, 9.747, 23.936], [6.86, 7.806, 18.305], [5.439, 4.683, 19.786], [2.334, 6.264, 16.715], [2.254, 0.986, 22.115], [9.987, 6.244, 23.885], [8.663, 1.08, 18.56], [8.616, 2.75, 22.408], [3.371, 9.737, 22.414], [0.848, 2.78, 20.448], [0.614, 7.765, 16.551], [1.372, 7.876, 18.497], [10.03, 4.498, 21.923], [2.259, 7.985, 22.122], [7.503, 4.503, 22.128], [2.255, 4.486, 22.117], [3.521, 2.671, 20.114], [9.989, 2.746, 23.879], [6.034, 7.994, 23.521], [3.371, 2.738, 22.409], [4.031, 0.59, 18.122], [9.079, 3.664, 15.35], [5.02, 6.535, 15.57], [10.486, 10.311, 13.873], [7.694, 1.222, 14.379], [7.567, 9.935, 14.769], [7.252, 10.13, 16.498], [0.192, 1.564, 13.964], [3.829, 7.997, 18.474], [1.628, 9.445, 16.702], [3.909, 5.462, 16.347], [7.554, 2.625, 15.397], [6.613, 8.468, 14.582], [0.674, 4.156, 16.408], [1.025, 6.181, 20.224], [5.888, 1.145, 11.665], [9.585, 3.553, 18.125], [2.874, 10.029, 14.219], [7.878, 2.844, 18.618], [5.845, 2.859, 10.198], [2.94, 1.058, 14.964], [5.129, 7.035, 12.984], [5.198, 1.826, 13.542]]}, "structure_after_r2SCAN": {"cell_angstrom": [10.5, 10.5, 29.0], "elements": "Si O O O O Si O Si O O O O O O O O Si O O O O Si Si O Si Si Si Si O O O O O O O O O Si O O O Si Si O O O Si O Si Si Si Si O O Si O O O O O O O Si Si O O Si Si O Si O O Hf O O O Hf O O Hf O Hf Hf Hf O O O Hf Hf Hf O O O O O O O O O O O Hf O Hf Hf O O O Hf Hf O Hf O Hf O O O O O Hf Hf O O O O O Hf O O O O Hf Hf O Hf O O O O O O O Hf Hf O O O Ge O Ge O O O O Ge Ge O Pm O Pm O Ge Ge O O O O", "tags": "11111001100110100000000001110111011111111100100110011011011010110000000121211111112121121212121212212222112111111121222221222111221221112222122211111111111111111111111", "positions_angstrom": [[2.599, 9.789, 10.973], [3.81, 6.006, 11.078], [7.212, 4.273, 14.488], [2.45, 8.202, 10.685], [4.067, 10.404, 10.345], [8.188, 0.898, 6.704], [1.486, 5.811, 5.055], [5.002, 5.635, 12.165], [1.266, 6.338, 12.096], [5.612, 6.841, 7.052], [10.018, 4.666, 8.314], [10.478, 2.828, 11.485], [8.505, 6.281, 15.829], [2.063, 1.444, 7.675], [8.761, 9.11, 10.233], [3.98, 1.221, 5.726], [5.26, 0.381, 6.297], [0.76, 6.857, 7.37], [5.217, 0.581, 7.898], [10.128, 4.132, 5.808], [8.543, 2.496, 7.031], [6.962, 6.324, 7.85], [1.515, 7.2, 5.964], [6.756, 0.891, 5.892], [4.861, 9.972, 9.006], [2.321, 6.592, 10.87], [9.432, 2.399, 10.327], [0.982, 2.703, 12.739], [9.312, 0.175, 5.73], [0.993, 4.142, 13.583], [6.288, 4.866, 11.522], [9.368, 5.697, 13.324], [3.102, 7.544, 6.178], [10.279, 10.016, 12.042], [4.291, 4.754, 13.289], [2.647, 10.192, 12.5], [6.291, 9.518, 9.654], [2.749, 2.941, 19.041], [1.576, 10.519, 9.935], [10.306, 1.726, 9.1], [6.573, 5.39, 9.104], [5.422, 7.776, 14.196], [1.259, 4.335, 5.769], [4.125, 8.691, 8.313], [1.631, 5.838, 9.598], [7.865, 5.227, 6.985], [2.407, 1.551, 6.045], [7.572, 10.028, 12.532], [8.578, 5.179, 14.675], [0.943, 5.465, 8.192], [9.067, 4.085, 7.064], [7.751, 9.154, 8.989], [7.556, 2.614, 16.904], [0.387, 9.993, 7.594], [8.781, 10.137, 11.483], [2.519, 2.538, 12.364], [1.448, 0.438, 5.349], [8.386, 3.628, 10.116], [4.02, 8.57, 14.138], [7.754, 7.709, 8.283], [8.484, 1.16, 10.873], [8.077, 10.421, 8.049], [6.781, 4.14, 10.154], [0.507, 5.723, 13.361], [0.643, 8.482, 5.412], [5.111, 9.277, 5.973], [0.287, 9.986, 5.971], [4.492, 8.036, 6.856], [2.027, 2.975, 5.311], [0.948, 0.635, 8.596], [1.867, 4.512, 7.272], [0.896, 6.404, 14.776], [9.344, 9.972, 22.103], [2.411, 4.4, 18.339], [5.464, 9.965, 23.59], [9.505, 3.091, 20.031], [3.291, 9.996, 18.177], [6.972, 10.146, 19.394], [9.675, 9.857, 19.942], [3.238, 6.505, 18.543], [3.613, 3.896, 15.662], [5.988, 8.254, 19.519], [1.51, 1.211, 23.2], [3.855, 2.829, 13.843], [8.229, 1.223, 21.82], [1.645, 10.066, 19.534], [10.093, 8.613, 17.556], [6.761, 1.218, 23.214], [8.732, 6.538, 17.813], [4.101, 6.456, 22.109], [4.402, 10.003, 20.026], [2.655, 9.958, 23.628], [6.972, 6.524, 19.857], [5.464, 6.46, 23.591], [4.499, 6.326, 20.045], [2.656, 6.456, 23.628], [10.841, 6.204, 17.419], [7.909, 6.472, 23.642], [2.659, 2.957, 23.627], [9.686, 6.516, 19.788], [5.514, 4.716, 21.626], [1.512, 8.209, 23.205], [5.51, 1.213, 21.628], [1.511, 4.708, 23.204], [10.954, 1.224, 19.547], [4.968, 5.264, 17.736], [5.467, 2.968, 23.583], [1.278, 9.199, 14.387], [8.465, 9.918, 17.988], [11.048, 8.247, 19.534], [7.902, 4.788, 18.332], [5.668, 1.18, 19.464], [2.214, 1.636, 18.223], [10.997, 4.79, 19.529], [10.757, 1.223, 21.616], [6.905, 2.821, 19.396], [10.761, 8.217, 21.621], [5.514, 8.208, 21.631], [10.714, 9.972, 23.574], [6.76, 4.718, 23.216], [9.347, 6.472, 22.109], [9.362, 9.629, 14.659], [8.232, 8.22, 21.823], [7.91, 2.969, 23.636], [7.906, 9.969, 23.633], [7.509, 8.097, 18.025], [6.087, 4.849, 19.478], [2.868, 6.354, 16.442], [2.983, 1.208, 21.812], [10.715, 6.466, 23.582], [9.371, 1.289, 18.253], [9.345, 2.972, 22.105], [4.1, 9.959, 22.111], [1.559, 2.989, 20.159], [1.228, 7.889, 16.259], [2.041, 8.12, 18.143], [10.758, 4.72, 21.62], [2.987, 8.207, 21.819], [8.231, 4.725, 21.825], [2.983, 4.708, 21.814], [4.207, 2.911, 19.785], [10.717, 2.968, 23.576], [6.762, 8.216, 23.218], [4.099, 2.96, 22.106], [4.737, 0.803, 17.819], [9.472, 3.841, 15.218], [5.434, 6.578, 15.322], [10.624, 10.332, 13.714], [7.914, 1.443, 14.185], [7.683, 10.175, 14.614], [7.604, 10.412, 16.366], [0.454, 1.558, 13.808], [4.518, 8.196, 18.189], [2.686, 9.446, 16.264], [4.379, 5.428, 16.044], [7.947, 2.805, 15.252], [6.603, 8.792, 14.558], [1.151, 4.403, 16.182], [1.727, 6.431, 19.91], [6.029, 1.12, 11.44], [10.267, 3.727, 17.872], [2.966, 9.931, 14.422], [8.563, 3.033, 18.382], [5.969, 2.777, 9.975], [3.237, 1.099, 14.75], [5.597, 7.036, 12.76], [5.444, 2.034, 13.227]]}, "notes_on_the_results": {"known_limit": "Where our DFT code holds a lanthanide's 4f shell in the core, it uses pslibrary's PAW files with an added f projector. That projector was set by agreement with VASP, so a repeat in VASP isn't wholly independent. "}, "run_times": ["melt and quench of 2 cells with the learned potential PET-MAD, 64 runs (167 atoms): 2,065 to 4,726 s each on 4 vCPUs (AMD EPYC, Intel Xeon).", "r²SCAN relaxation in our DFT code, 127 runs (167 atoms): 105 to 1,175 s each on 16 vCPUs (AMD EPYC, Intel Xeon).", "HSE06 single point in our DFT code, 4 runs (167 atoms): 451 to 855 s each on 16 vCPUs (AMD EPYC)."]}